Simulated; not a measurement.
{"formula": "Cs2TlGeCl5", "space_group": "Cmc2_1", "property": "relaxed structure and formation energy", "method": {"name": "r²SCAN+rVV10", "program": "our DFT code"}, "notes": ["A learned potential took the relaxation's first steps, and DFT finished it. No distortion of lower symmetry was looked for, except any that an order of spins or orbitals brings, so the crystal may be unstable against one.", "The values with spin–orbit coupling rest on a further run, with no atom moved. All the others leave it out. In our tests on six compounds, our DFT code and VASP differed by 0.01 eV per atom on average in the coupling's effect on the formation energy.", "The hull is built from a list of measured and predicted phases of these elements, in the same method. Most of those were relaxed by a learned potential and then loosely by DFT, which in a few left the potential's cell as it was.", "Without spin–orbit coupling, which lowers free atoms of Tl, Pb, Bi and Po, the cohesive energy is too high.", "A label such as Cs1 counts that element's sites, in the structure's order.", "The formation energy is relative to bcc Cs, hcp Tl, diamond Ge and Cl₂ molecules.", "Our list of phases has no other structure of this formula, so none was compared.", "Without spin–orbit coupling, the gap in r²SCAN+rVV10 of a halide of Tl or Pb is typically about 10% too narrow."], "values": {"formation_energy_eV_per_atom": -1.638, "energy_above_hull_meV_per_atom": 40, "cohesive_energy_eV_per_atom": 3.25, "band_gap_eV": 2.69, "gap_is_direct": true, "least_direct_gap_eV": 2.69, "density_g_per_cm3": 4.08, "volume_Å3_per_atom": 32.57, "magnetic_order": "none", "formation_energy_with_spin_orbit_eV_per_atom": -1.619, "band_gap_with_spin_orbit_eV": 2.67, "least_direct_gap_with_spin_orbit_eV": 2.67, "dimensions_of_bonding": 3, "is_polar": true, "nearest_neighbours_Å": {"Ge–Cl": 2.33, "Tl–Cl": 2.96, "Cs–Cl": 3.39}, "neighbours": {"Cs1": "9 Cl at 3.39 to 3.69 Å", "Cs2": "8 Cl at 3.49 to 3.59 Å", "Tl": "6 Cl (1 at 2.96, 2 at 3.14 and 3 at 3.38 Å)", "Ge": "5 Cl (4 at 2.33 to 2.62 and 1 at 3.02 Å)", "Cl1": "2 Ge at 2.62 Å (172° apart), 1 Tl at 3.38 Å and 3 Cs (1 at 3.59, 1 at 3.62 and 1 at 3.69 Å)", "Cl2": "2 Tl at 3.14 Å and 3 Cs (1 at 3.39 and 2 at 3.51 Å)", "Cl3": "1 Ge at 2.47 Å, 2 Tl at 3.38 Å and 3 Cs at 3.57 Å", "Cl4": "1 Tl at 2.96 Å, 1 Ge at 3.02 Å (Tl–Cl–Ge 168°) and 4 Cs (2 at 3.44 and 2 at 3.49 Å)", "Cl5": "1 Ge at 2.33 Å and 4 Cs (2 at 3.54 and 2 at 3.58 Å)"}, "shortest_distances_of_other_pairs_Å": {"Cs–Tl": 3.93}, "lowest_mixture_of_other_formulas": [{"formula": "CsGeCl3", "space_group": "R3m", "share_of_atoms": 0.556, "formation_energy_eV_per_atom": -1.599, "structure_is_from": "the Materials Project"}, {"formula": "CsCl", "space_group": "Pm-3m", "share_of_atoms": 0.222, "formation_energy_eV_per_atom": -2.341, "structure_is_from": "the Materials Project"}, {"formula": "TlCl", "space_group": "Pm-3m", "share_of_atoms": 0.222, "formation_energy_eV_per_atom": -1.214, "structure_is_from": "the Materials Project"}], "energy_above_that_mixture_meV_per_atom": 40}, "structure": {"cell": {"a": 5.227, "b": 18.144, "c": 12.363}, "sites": [["Cs", "4a", 0, 0.1023, 0], ["Cs", "4a", 0, 0.1455, 0.3627], ["Tl", "4a", 0, 0.2114, 0.6657], ["Ge", "4a", 0, 0.4643, 0.2403], ["Cl", "4a", 0, 0.0297, 0.7274], ["Cl", "4a", 0, 0.2883, 0.0248], ["Cl", "4a", 0, 0.3401, 0.322], ["Cl", "4a", 0, 0.3745, 0.6779], ["Cl", "4a", 0, 0.4846, 0.9136]], "relaxed_in": "r²SCAN+rVV10", "before_relaxation": {"source": "a calculated one from the Alexandria database", "space_group": "Cmc2_1", "cell": {"a": 5.229, "b": 18.839, "c": 13.613}, "sites": [["Cs", "4a", 0, 0.1047, 0], ["Cs", "4a", 0, 0.149, 0.3504], ["Tl", "4a", 0, 0.2066, 0.6444], ["Ge", "4a", 0, 0.4666, 0.2475], ["Cl", "4a", 0, 0.0263, 0.7301], ["Cl", "4a", 0, 0.2871, 0.0135], ["Cl", "4a", 0, 0.3455, 0.3107], ["Cl", "4a", 0, 0.3631, 0.6739], ["Cl", "4a", 0, 0.4842, 0.9072]]}}, "notes_on_the_results": {"notes": ["Through its 6 Cl, Tl shares edges with 2 Tl and 2 Ge, and a corner with 1 Ge. Through its 5 Cl, Ge shares edges with 2 Tl, and corners with 1 Tl and 2 Ge (Ge–Cl–Ge 172°). That count leaves out Cs.", "No moments survive from a start with parallel spins.", "The band gap is direct, at a point near k = (0.5, 0, 0). The conduction bands are as low at the zone-boundary point k = (0.5, 0.5, 0), to within 0.01 eV. Here k is in the reciprocal axes of the conventional cell."], "on_the_method": {"known_error": "On compounds with a large volume per atom in our tests, it missed measured formation enthalpies by 0.06 eV per atom and volumes by 1.7% on average. Its competing phases and elements may have used any of our builds. Put on one zero, their energies agreed within 0.13 meV per atom in nine of ten, but about one magnetic run in fifty ended in another state."}}, "run_times": {"relaxation_and_ground_state": ["The learned potential PET-MAD, first guess at the structure, which DFT may not use (18 atoms): 17 s on 4 vCPUs (AMD EPYC).", "Our DFT code, r²SCAN+rVV10 single point, 2 runs (18 atoms): 20 s (12 k-points) and 55 s (20 k-points, spin-polarised) on 4 vCPUs (Intel Xeon).", "Our DFT code, r²SCAN+rVV10 single point (18 atoms, 80 k-points): 14 s on 16 vCPUs (Intel Xeon).", "Our DFT code, r²SCAN+rVV10 relaxation (18 atoms, 20 k-points, 8 steps): 31 s on 16 vCPUs (Intel Xeon).", "Our DFT code, r²SCAN+rVV10 single point with band energies, 2 runs (18 atoms, 24 k-points): 20 s (bands at 49 k-points) and 23 s (bands at 28 k-points) on 16 vCPUs (Intel Xeon).", "Our DFT code, r²SCAN+rVV10+SOC single point with band energies (18 atoms, 12 k-points, bands at 11 k-points): 40 s on 16 vCPUs (Intel Xeon).", "Together these used 40 vCPU-minutes."]}}